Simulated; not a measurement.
{"formula": "K2Y2NpS6", "space_group": "C2/m", "property": "electric field gradients and quadrupole couplings", "method": {"name": "r²SCAN+rVV10", "program": "dft", "known_error": "In our tests on 74 crystals, none a known magnet or with a U, 83 quadrupole couplings lay typically 10% from the measured ones, but small ones can be far off, and in four salts with nearly degenerate d orbitals Fe's Mössbauer splittings were mostly 1.6 to 3 times too large."}, "notes": ["The gradients are for atoms at rest. Vzz is the tensor's principal value of largest size. A coupling is the size of eQVzz/h, for the isotope's tabulated quadrupole moment Q (Stone, IAEA, INDC(NDS)-0833, 2021). A site's number counts its element's sites in the structure's order.", "Spin–orbit coupling is left out, which can move the gradients at and beside Np. In our tests it moved some heavy elements' by next to nothing, and Bi's in Bi₂Se₃ by over half.", "The gradients are those of the magnetic state, whose order, uneven filling of the orbitals or slight distortion can give a site a gradient or an asymmetry that the structure's symmetry forbids. Where it makes a site's atoms differ, the largest is given. An NQR line leaves out the hyperfine field of that order, which would split it.", "The remaining notes are on the crystal's structure and ground state.", "A partly filled 5f shell has several states in r²SCAN, and a calculation can end in one that is up to 0.1 eV per atom above the lowest, with another gap and another ranking of the magnetic orders.", "The ground state's moments on neptunium are the spins alone, without the orbital moments that spin–orbit coupling brings. The real moments on neptunium, and their order, may be quite different, or they may vanish.", "r²SCAN puts the filled 5f levels of neptunium too high and the empty ones too low, so the real gap may be much wider than r²SCAN's.", "With spin–orbit coupling a gap in r²SCAN+rVV10 is usually too narrow, so it needn't be nearer the real one than the gap without.", "r²SCAN+rVV10 can choose the wrong magnetic order, or give one to a crystal that really has none."], "structure": {"cell": {"a": 6.928, "b": 11.978, "c": 7.736, "beta": 107.57}, "sites": [["K", "4g", 0, 0.1689, 0], ["Y", "4h", 0, 0.3339, 0.5], ["Np", "2c", 0, 0, 0.5], ["S", "4i", 0.2597, 0, 0.301], ["S", "8j", 0.2304, 0.1652, 0.6989]], "relaxed_in": "r²SCAN+rVV10", "starting_structure": "a calculated one from the Alexandria database"}, "values": {"sites": {"K": {"Vzz_1e21_V_per_m2": -1.58, "asymmetry": 0.07, "Vzz_axis": "at 44° to its shortest bond (to S)", "isotope": "39K", "quadrupole_coupling_size_MHz": 2.3, "highest_NQR_line_MHz": 1.15}, "Y": {"Vzz_1e21_V_per_m2": 2.48, "asymmetry": 0.18}, "Np": {"Vzz_1e21_V_per_m2": null}, "S1": {"Vzz_1e21_V_per_m2": -0.36, "asymmetry": 0.5, "isotope": "33S", "quadrupole_coupling_size_MHz": 0.599, "highest_NQR_line_MHz": 0.312}, "S2": {"Vzz_1e21_V_per_m2": -0.46, "asymmetry": 0.37, "isotope": "33S", "quadrupole_coupling_size_MHz": 0.767, "highest_NQR_line_MHz": 0.392}}}, "ground_state": {"method": "r²SCAN+rVV10", "program": "dft", "energy_above_hull_meV_per_atom": 15, "magnetic_order": "antiferromagnetic"}, "notes_on_the_results": {"notes": ["In 10²¹ V/m², Vzz comes out as +14.4 (asymmetry 0.18) at Np. That isn't given as a value, since the f shell may be partly filled, and this calculation can't be relied on for which of its orbitals are filled."]}, "run_times": {"this_property": ["r²SCAN+rVV10 single point with electric field gradients (22 atoms, 80 k-points, spin-polarised): 98 s on 16 vCPUs (Intel Xeon)."]}}